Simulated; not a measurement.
{"formula": "Ca3Al2", "space_group": "P4_2/mnm", "property": "relaxed structure and formation energy", "method": {"name": "r²SCAN", "program": "dft", "known_error": "On alloys and other crystals with few anions or none in our tests, it missed measured formation enthalpies by 0.05 eV per atom and volumes by 1.5% on average. Its competing phases and elements may have used any of our builds. Put on one zero, their energies agreed within 0.13 meV per atom in nine of ten, but about one magnetic run in fifty ended in another state."}, "notes": ["A learned potential took the relaxation's first steps, and DFT finished it. No distortion of lower symmetry was looked for, except any that an order of spins or orbitals brings, so the crystal may be unstable against one.", "The states at the Fermi level are averaged over about 0.1 eV.", "A label such as Ca1 counts that element's sites, in the structure's order.", "The formation energy is relative to fcc Ca and fcc Al.", "Our list of phases has no other structure of this formula, so none was compared."], "structure": {"cell": {"a": 8.626, "c": 7.762}, "sites": [["Ca", "4d", 0, 0.5, 0.25], ["Ca", "4f", 0.1517, 0.1517, 0], ["Ca", "4g", 0.2916, 0.7084, 0], ["Al", "8j", 0.3864, 0.3864, 0.1833]], "relaxed_in": "r²SCAN", "before_relaxation": {"source": "a calculated one from the Alexandria database", "space_group": "P4_2/mnm", "cell": {"a": 8.62, "c": 7.756}, "sites": [["Ca", "4d", 0, 0.5, 0.25], ["Ca", "4f", 0.1506, 0.1506, 0], ["Ca", "4g", 0.2917, 0.7083, 0], ["Al", "8j", 0.3854, 0.3854, 0.1845]]}}, "values": {"formation_energy_eV_per_atom": -0.226, "energy_above_hull_meV_per_atom": 18, "cohesive_energy_eV_per_atom": 2.91, "band_gap_eV": 0.0, "states_at_fermi_level_per_eV_per_atom": 0.53, "unenhanced_sommerfeld_coefficient_mJ_per_K2_per_mol_of_atoms": 1.26, "density_g_per_cm3": 2.0, "volume_Å3_per_atom": 28.88, "magnetic_order": "antiferromagnetic", "kind_of_order_is_decided_in_this_method": true, "net_moment_μB_per_formula_unit": 0.0, "dimensions_of_bonding": 3, "is_polar": false, "nearest_neighbours_Å": {"Al–Al": 2.77, "Ca–Al": 3.2}, "neighbours": {"Ca1": "4 Al at 3.51 Å and 10 Ca (4 at 3.65, 4 at 3.81 and 2 at 3.88 Å)", "Ca2": "6 Al (2 at 3.20 and 4 at 3.37 Å) and 9 Ca at 3.70 to 4.01 Å", "Ca3": "6 Al (4 at 3.23 and 2 at 3.28 Å) and 8 Ca (4 at 3.65, 2 at 3.94 and 2 at 4.01 Å)", "Al": "2 Al at 2.77 and 2.85 Å (90° apart) and 8 Ca at 3.20 to 3.51 Å"}, "lowest_mixture_of_other_formulas": [{"formula": "Ca8Al3", "space_group": "P-1", "share_of_atoms": 0.55, "formation_energy_eV_per_atom": -0.185, "structure_is_from": "the Materials Project"}, {"formula": "Ca4Al5", "space_group": "P6_3/mmc", "share_of_atoms": 0.45, "formation_energy_eV_per_atom": -0.315, "structure_is_by_analogy": true}], "energy_above_that_mixture_meV_per_atom": 18}, "measured": ["Measured on Ca60Al40 (amorphous): Sommerfeld coefficient 1.64 mJ/(K²·mol of atoms) (low-temperature specific heat).", "Measured on Ca60Al40 (amorphous): Sommerfeld coefficient 1.67 mJ/(K²·mol of atoms) (low-temperature specific heat).", "Measured on Ca60Al40 (amorphous): density 1.96 g/cm³ (metallic glass).", "Measured on Ca60Al40 (amorphous): density 1.96 g/cm³."], "notes_on_the_results": {"notes": ["The hull is built from a list of measured and predicted phases of these elements, in the same method. Most of those were relaxed by a learned potential and then loosely by DFT, which in a few left the potential's cell as it was. Unlike the crystal, the competing phases and elements weren't searched for opposed orders of spins that no one atom holds, which could lower some of them.", "The relaxed crystal is itself among the listed phases, one from Alexandria.", "Each spin is spread over several atoms or lies between them. The spin density's absolute value adds up to 0.81 μB per formula unit, and the moments within atomic spheres, without their signs, to 0.14. The state that counts as parallel spins has a net moment of 0.68 μB per formula unit. DFT often gives a metal weak moments that the real one lacks, so this one's may not be real."]}, "run_times": {"relaxation_and_ground_state": ["The learned potential PET-MAD, first guess at the structure, which DFT may not use (20 atoms): 9 s on 4 vCPUs (Intel Xeon).", "r²SCAN single point, 2 runs (20 atoms): 10 s (54 k-points, light settings) and 16 s (3×3×3 k-mesh, spin-polarised) on 4 vCPUs (AMD EPYC).", "r²SCAN single point, 15 runs: from 10 s (20 atoms, 54 k-points, spin-polarised, light settings) to 36 s (40 atoms, 32 k-points, spin-polarised, light settings) on 16 vCPUs (AMD EPYC), summing to 5.2 min.", "r²SCAN relaxation (20 atoms, 72 k-points, spin-polarised, 4 steps): 22 s on 16 vCPUs (AMD EPYC).", "r²SCAN single point, 24 runs (spin-polarised): from 12 s (20 atoms, 32 k-points, light settings) to 6.8 min (40 atoms, 192 k-points) on 16 vCPUs (Intel Xeon), summing to 31 min.", "r²SCAN single point with band energies (40 atoms, 96 k-points, bands at 37 k-points, spin-polarised): 6.7 min on 16 vCPUs (Intel Xeon).", "Together these used 12 vCPU-hours."]}}